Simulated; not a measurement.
{"formula": "Mg6PdZn5", "space_group": "P2/m", "property": "electric field gradients and quadrupole couplings", "method": {"name": "r²SCAN", "program": "our DFT code", "known_error": "In our tests on 74 crystals, 83 quadrupole couplings of various elements lay typically 10% from the measured ones, and within 25% four times in five, though small ones can be far off."}, "notes": ["The gradients are for atoms at rest. Vzz is the tensor's principal value of largest size. A coupling is the size of eQVzz/h, for the isotope's tabulated quadrupole moment Q (Stone, IAEA, INDC(NDS)-0833, 2021). A site's number counts its element's sites in the structure's order.", "The gradient at Pd is what is left of large parts that cancel. In our repeats of gradients over 0.3 × 10²¹ V/m² that passed our other checks, our DFT code's and VASP's sizes differed by over a quarter at 3 of 36 sites of Pd and 12 of 55 of Pt."], "caution": "Some of these results are doubtful; see the notes after them.", "values": {"sites": {"Mg1": {"Vzz_1e21_V_per_m2": 0.51, "asymmetry": 0.73, "isotope": "25Mg", "quadrupole_coupling_size_MHz": 2.44, "highest_NQR_line_MHz": 0.673}, "Mg2": {"Vzz_1e21_V_per_m2": -0.53, "asymmetry": 0.17, "isotope": "25Mg", "quadrupole_coupling_size_MHz": 2.54, "highest_NQR_line_MHz": 0.757}, "Pd": {"Vzz_1e21_V_per_m2": 1.37, "asymmetry": 0.93, "isotope": "105Pd", "quadrupole_coupling_size_MHz": 21.9, "highest_NQR_line_MHz": 5.87}, "Zn1": {"Vzz_1e21_V_per_m2": -1.41, "asymmetry": 0.62, "Vzz_axis": "along b", "isotope": "67Zn", "quadrupole_coupling_size_MHz": 4.15, "highest_NQR_line_MHz": 1.17}, "Zn2": {"Vzz_1e21_V_per_m2": -0.61, "asymmetry": 0.08, "Vzz_axis": "at 60° to its shortest bond (to Mg)", "isotope": "67Zn", "quadrupole_coupling_size_MHz": 1.81, "highest_NQR_line_MHz": 0.541}, "Zn3": {"Vzz_1e21_V_per_m2": -0.67, "asymmetry": 0.82, "Vzz_axis": "towards a neighbouring Zn", "isotope": "67Zn", "quadrupole_coupling_size_MHz": 1.98, "highest_NQR_line_MHz": 0.54}}}, "structure": {"cell": {"a": 4.665, "b": 6.307, "c": 7.329, "beta": 109.16}, "sites": [["Mg", "2i", 0, 0.2458, 0], ["Mg", "4o", 0.3757, 0.2459, 0.6728], ["Pd", "1d", 0.5, 0, 0], ["Zn", "1e", 0.5, 0.5, 0], ["Zn", "2m", 0.1153, 0, 0.3334], ["Zn", "2n", 0.1236, 0.5, 0.3417]], "relaxed_in": "r²SCAN", "starting_structure": "a calculated one from the Alexandria database"}, "ground_state": {"method": "r²SCAN", "program": "our DFT code", "energy_above_hull_meV_per_atom": 52, "magnetic_order": "none"}, "notes_on_the_results": {"notes": ["At Zn1, a coarser mesh of k-points changes the gradient by 7%.", "At Zn2, a coarser mesh of k-points changes the gradient by 11%.", "At Zn3, a coarser mesh of k-points changes the gradient by 20%.", "At Mg1, Mg2 and Pd, a coarser mesh of k-points may change the gradient by up to a quarter, or by 0.04 × 10²¹ V/m² where it is small.", "Where the asymmetry is near 1, Vzz's sign and axis say little."]}, "run_times": {"this_property": ["Our DFT code, r²SCAN single point with electric field gradients, 2 runs (12 atoms): 7 s (440 k-points) and 24 s (924 k-points) on 16 vCPUs (AMD EPYC)."]}}